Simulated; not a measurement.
{"formula": "PbS", "space_group": "Fm-3m", "property": "sound speeds, the Debye temperature, and rough estimates of the thermal conductivity", "method": {"name": "Christoffel's equation for sound, starting from the crystal as relaxed in vdW-DF-cx", "program": "VASP 6.6.1", "run_in": "vdW-DF-cx", "by_quantity": ["Debye temperature, longitudinal speed of sound, transverse speed of sound: vdW-DF-cx, from the elastic constants"], "in_general": "The elastic constants, from strained cells in the ground state's own method, give the speeds and the Debye temperature. Cahill's model gives the conductivity of a glass, and Slack's formula a rough one for the crystal, with no scattering calculated and the anharmonicity guessed from Poisson's ratio. In our test on 51 measured crystals, with r²SCAN's elastic constants, Slack's was typically off by a factor of 2.6, either way. The ground state's own program gives the stresses. Our own scripts fit the elastic constants to them, and apply the published formulas."}, "structure": {"cell": {"a": 5.916}, "sites": [["Pb", "4a", 0, 0, 0], ["S", "4b", 0.5, 0.5, 0.5]], "relaxed_in": "vdW-DF-cx", "starting_structure": "a measured one from the Crystallography Open Database"}, "values": {"longitudinal_sound_speed_of_a_polycrystal_in_km/s": 3.68, "shear_sound_speed_of_a_polycrystal_in_km/s": 2.06, "Debye_mean_of_the_sound_speeds_in_km/s": 2.19, "highest_sound_speed_in_any_direction_in_km/s": 4.46, "lowest_sound_speed_in_any_direction_in_km/s": 1.57, "acoustic_impedance_of_a_polycrystal_in_MRayl": 28.3, "Debye_temperature_from_the_elastic_constants_in_K": 221, "least_lattice_thermal_conductivity_at_300_K_by_Cahill's_model_in_W/(m_K)": 0.48, "lattice_thermal_conductivity_at_300_K_by_Slack's_formula_in_W/(m_K)": 9.8}, "notes_on_the_results": {"notes": ["Sound, from the elastic constants by VASP's vdW-DF-cx: in a polycrystal 3.68 km/s lengthwise and 2.06 in shear, from a bulk modulus of 60.5 GPa, a shear modulus of 32.7 GPa and a density of 7.67 g/cm³. Its acoustic impedance is 28.3 MRayl.", "The three waves' speeds in km/s are 4.46, 1.57 and 1.57 along a. Over all directions they range from 1.57 to 4.46.", "Debye temperature: 221 K, from a mean speed of 2.19 km/s, which is over the single crystal's directions and weights the slowest waves most.", "Cahill's model gives 0.48 W/(m K) at 300 K for the conductivity that its lattice would have as a glass, which is roughly the least that it could have.", "Slack's formula gives 9.8 W/(m K) at 300 K, for 2 atoms in the primitive cell and a Grüneisen parameter of 1.61, which is only guessed from Poisson's ratio, 0.27. No scattering of phonons was calculated."]}, "run_times": {"this_calculation": ["The learned potential PET-OMat, finite-difference Hessian to precondition DFT's relaxation, 2 runs (2 atoms): 1 s each on 4 vCPUs (AMD EPYC).", "VASP, vdW-DF-cx relaxation in a fixed cell for the elastic constants, 2 runs (2 atoms, 1,024 k-points, 1 step): 27 to 47 s each on 16 vCPUs (AMD EPYC).", "Together these used 20 vCPU-minutes."]}}